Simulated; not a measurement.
{"formula": "Ca2Cu4GeSi", "space_group": "P-3m1", "property": "optical response and colour of a metal", "method": {"name": "r²SCAN", "program": "dft", "known_error": "In our tests on 21 metals, its reflectance near 633 nm missed the measured one by 4 percentage points in the median, but by 19 to 28 in copper, TiN and AuAl₂, and in an earlier test by 38 in VN."}, "notes": ["The spectrum is that of independent particles, without local fields or spin–orbit coupling. The free electrons' damping isn't calculated, but taken as 0.1 eV. The transitions between bands are smeared by 0.1 eV, and their lifetimes, which would smooth peaks and dips, are left out.", "A reflectance is a flat surface's at normal incidence, and the colour is that of its mirror reflection in daylight. They and ε are means over polarisations. The film is free-standing and has that mean ε, and the sunlight is AM1.5G. The sphere is far smaller than the wavelength, and a value for a range is a mean over photon energy.", "r²SCAN puts the filled d bands of Cu too high, so any transitions from them begin too low, in a true metal by some tenths of an eV.", "The lowest plasmon is taken as the first energy at which ε₁ rises through zero with an ε₂ under 2, or under 5 if that zero is sharp. The strongest peak of energy loss can lie far higher. Over 8 eV ε₁ often grazes zero, so the plasmon can be many eV wide, and another zero could have counted. Its energy hasn't been tested against measurement."], "values": {"unscreened_plasma_energy_of_free_electrons_eV": 5.29, "least_unscreened_plasma_energy_over_polarisations_eV": 3.32, "polarisation_of_plasmon_and_onset": "across c", "lowest_plasmon_eV": 13.02, "interband_onset_eV": null, "reflectance_percent": {"450 nm": 40, "550 nm": 51, "633 nm": 61, "650 nm": 63}, "permittivity_at_633_nm": {"ε1": -6.7, "ε2": 12}, "interband_ε2": {"0.5 eV": 22, "0.75 eV": 16, "1 eV": 9.7, "1.25 eV": 11, "1.5 eV": 14, "2 eV": 11, "3 eV": 8.6, "5 eV": 5.8}, "plasmonic_quality_−ε1/ε2_at_633_nm": 0.54, "colour_CIELAB": {"L*": 77, "a*": 6, "b*": 12, "C*": 13}, "sunlight_absorbed_by_an_opaque_piece_percent": 42, "daylight_through_a_10_nm_film_percent": 42, "width_of_hyperbolic_range_eV": 0.27, "absorption_of_a_small_sphere_in_water_um2_per_um3": {"400 to 700 nm": 26, "700 to 1350 nm": 5.5}, "mean_interband_ε2_from_800_to_2500_nm": 13}, "structure": {"cell": {"a": 4.11, "c": 9.887}, "sites": [["Ca", "2d", "1/3", "2/3", 0.2507], ["Cu", "2d", "1/3", "2/3", 0.5435], ["Cu", "2d", "1/3", "2/3", 0.9521], ["Ge", "1a", 0, 0, 0], ["Si", "1b", 0, 0, 0.5]], "relaxed_in": "r²SCAN", "starting_structure": "a calculated one from the Open Quantum Materials Database"}, "ground_state": {"method": "r²SCAN", "program": "dft", "energy_above_hull_meV_per_atom": 54, "magnetic_order": "none"}, "notes_on_the_results": {"notes": ["The free electrons' plasma energy is 5.29 eV (6.0 across c and 3.3 along c). The plasmon is given for light polarised across c, where the crystal conducts best. That polarisation's ε₁ first rises through zero at 3.86 eV, but with an ε₂ of 7.1 that is too damped to count as a plasmon. The lowest zero that is sharp, or has little loss, is the plasmon at 13.02 eV.", "Up to 8 eV, the mean ε₂ of the transitions between bands has a local peak of 18 at 1.7 eV. For light polarised across c, the ε₂ of the transitions between bands is already over 1 at 0.3 eV, the lowest energy that is looked at, so no onset is given. A clear window, in which it stays under 1 just above the plasmon, is looked for only where the plasmon lies under 5 eV.", "At 633 nm, depending on the polarisation, it reflects 65% across c and 55% along c, a contrast of 10 points.", "The absorption of a small sphere of it in water has no strong, clear peak between 0.5 and 5 eV, but rises to 76 μm² per μm³ by 5 eV. The sphere's plasmon needs ε₁ near −3.5 and a small ε₂.", "From 0.99 eV to 1.26 eV the crystal is hyperbolic: ε₁ is negative for one polarisation and positive for another, and in both larger in size than ε₂. The loss matters least at 1.15 eV, where ε is −20 + 14i across c and 9.4 + 6.5i along c. Its lower end is set by the positive ε₁, and just beyond it ε is 5.4 + 5.5i along c. Its upper end is set by the negative ε₁, and just beyond it ε is −15 + 15i across c."]}, "run_times": {"this_property": ["r²SCAN single point with independent-particle optics (8 atoms, 540 k-points, 112 bands, k·p interpolation between the k-points): 92 s on 4 vCPUs (AMD EPYC)."]}}